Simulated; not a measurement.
{"formula": "Sc2Au8Zn", "space_group": "Immm", "property": "Bader charges", "method": {"name": "r²SCAN, with Bader's analysis of the density", "program": "our DFT code", "known_error": "In our tests on over 100 crystals, our DFT code's and VASP's mean charges of an element differed by 0.01 e in the median, and by about 0.3 e at most, in perchlorates, where our DFT code's match a calculation with all the electrons."}, "notes": ["Sites are numbered by element in the order of the structure's list, and are given only where an element's atoms differ by 0.05 e or more.", "A Bader charge is not an oxidation state: in a salt it's usually smaller, and in an alloy it also counts how the atoms share the space.", "Our own script averages the atoms' charges, and gives any maximum of the density on a bond between two like atoms of a non-metal or metalloid to those atoms.", "Electrons between the atoms, as in an electride, count as an atom's unless the density has a maximum there.", "The values leave out spin–orbit coupling."], "structure": {"cell": {"a": 4.717, "b": 6.417, "c": 13.092}, "sites": [["Sc", "4i", 0, 0, 0.1972], ["Au", "4g", 0, 0.2261, 0], ["Au", "4j", 0.5, 0, 0.3254], ["Au", "8l", 0, 0.2806, 0.3669], ["Zn", "2c", 0.5, 0.5, 0]], "relaxed_in": "r²SCAN", "starting_structure": "a calculated one from the Alexandria database"}, "values": {"mean_charges_e": {"Sc": 1.73, "Au": -0.52, "Zn": 0.66}, "charges_of_unlike_sites_e": {"Au1": -0.41, "Au2": -0.47, "Au3": -0.59}, "mean_basin_volumes_Å3": {"Sc": 10.2, "Au": 20.8, "Zn": 11.1}}, "ground_state": {"method": "r²SCAN", "program": "our DFT code", "energy_above_hull_meV_per_atom": 55, "magnetic_order": "none"}, "run_times": {"this_property": ["Our DFT code, r²SCAN single point with Bader charges (11 atoms, 480 k-points): 69 s on 4 vCPUs (Intel Xeon)."]}}